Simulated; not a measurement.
{"formula": "HfZr3Al8", "space_group": "R3m", "property": "relaxed structure and formation energy", "method": {"name": "r²SCAN", "program": "dft", "known_error": "On alloys and other crystals with few anions or none in our tests, it missed measured formation enthalpies by 0.05 eV per atom and volumes by 1.5% on average. Its competing phases and elements may have used any of our builds. Put on one zero, their energies agreed within 0.13 meV per atom in nine of ten, but about one magnetic run in fifty ended in another state."}, "notes": ["A learned potential took the relaxation's first steps, and DFT finished it. No distortion of lower symmetry was looked for, except any that an order of spins or orbitals brings, so the crystal may be unstable against one.", "The values with spin–orbit coupling rest on a further run, with no atom moved. All the others leave it out.", "The hull is built from a list of measured and predicted phases of these elements, in the same method. Most of those were relaxed by a learned potential and then loosely by DFT, which in a few left the potential's cell as it was.", "In our tests the cohesive energies of 22 transition metals missed by 0.4 eV per atom on average, and a compound carries its elements' errors in proportion.", "A label such as Zr1 counts that element's sites, in the structure's order.", "The formation energy is relative to hcp Hf, ω-Zr (lower in r²SCAN than its usual form) and fcc Al."], "caution": "Some of these results are doubtful; see the notes after them.", "structure": {"cell": {"a": 5.294, "c": 25.908}, "sites": [["Hf", "3a", 0, 0, 0], ["Zr", "3a", 0, 0, 0.1249], ["Zr", "3a", 0, 0, 0.4998], ["Zr", "3a", 0, 0, 0.6255], ["Al", "3a", 0, 0, 0.3126], ["Al", "3a", 0, 0, 0.8125], ["Al", "9b", 0.1667, 0.8333, 0.3957], ["Al", "9b", 0.1665, 0.8335, 0.8961]], "relaxed_in": "r²SCAN", "before_relaxation": {"source": "a calculated one from the Alexandria database", "space_group": "R3m", "cell": {"a": 5.313, "c": 26.002}, "sites": [["Hf", "3a", 0, 0, 0], ["Zr", "3a", 0, 0, 0.1247], ["Zr", "3a", 0, 0, 0.4998], ["Zr", "3a", 0, 0, 0.6253], ["Al", "3a", 0, 0, 0.3125], ["Al", "3a", 0, 0, 0.8124], ["Al", "9b", 0.1667, 0.8333, 0.3956], ["Al", "9b", 0.1666, 0.8334, 0.8959]]}}, "values": {"formation_energy_eV_per_atom": -0.579, "energy_above_hull_meV_per_atom": 4, "cohesive_energy_eV_per_atom": 4.93, "band_gap_eV": 0.0, "states_at_fermi_level_per_eV_per_atom": 0.2, "unenhanced_sommerfeld_coefficient_mJ_per_K2_per_mol_of_atoms": 0.47, "density_g_per_cm3": 5.29, "volume_Å3_per_atom": 17.47, "magnetic_order": "none", "formation_energy_with_spin_orbit_eV_per_atom": -0.579, "band_gap_with_spin_orbit_eV": 0.0, "states_at_fermi_level_with_spin_orbit_per_eV_per_atom": 0.2, "dimensions_of_bonding": 3, "is_polar": true, "nearest_neighbours_Å": {"Al–Al": 2.64, "Hf–Al": 3.09, "Zr–Al": 3.09}, "neighbours": {"Hf": "12 Al (3 at 3.09 and 9 at 3.10 Å) and 4 Zr at 3.24 Å", "Zr1": "12 Al (9 at 3.10 and 3 at 3.11 Å), 1 Hf at 3.24 Å and 3 Zr at 3.24 Å", "Zr2": "12 Al (6 at 3.10 and 6 at 3.11 Å) and 4 Zr (3 at 3.24 and 1 at 3.26 Å)", "Zr3": "12 Al (3 at 3.09, 3 at 3.10 and 6 at 3.11 Å), 3 Hf at 3.24 Å and 1 Zr at 3.26 Å", "Al1": "6 Al at 2.64 Å, 3 Zr at 3.10 Å and 3 Hf at 3.10 Å [icosahedron]", "Al2": "6 Al at 2.65 Å and 6 Zr at 3.10 Å [icosahedron]", "Al3": "6 Al (1 at 2.64 and 5 at 2.65 Å), 4 Zr (1 at 3.09 and 3 at 3.10 Å) and 2 Hf at 3.10 Å [icosahedron]", "Al4": "6 Al (3 at 2.64 and 3 at 2.65 Å), 1 Hf at 3.09 Å and 5 Zr at 3.11 Å [icosahedron]"}, "lowest_mixture_of_other_formulas": [{"formula": "ZrAl2", "space_group": "P6_3/mmc", "share_of_atoms": 0.75, "formation_energy_eV_per_atom": -0.607, "structure_is_from": "the Materials Project"}, {"formula": "HfAl2", "space_group": "P6_3/mmc", "share_of_atoms": 0.25, "formation_energy_eV_per_atom": -0.512, "structure_is_from": "the Materials Project"}], "energy_above_that_mixture_meV_per_atom": 4}, "notes_on_the_results": {"notes": ["The states at the Fermi level are averaged over about 0.1 eV. Its bands overlap so little that this average may be what gives it most of them, so they and the Sommerfeld coefficient are only rough.", "Another structure of this formula, one from Alexandria in space group P3m1, lies 3 meV per atom below the crystal, which counts as a tie, and has nearly the same volume.", "No lower state came from starting with parallel or opposed spins.", "It has no gap, as the valence and conduction bands overlap, by at least 0.19 eV.", "With spin–orbit coupling it has no gap, as the valence and conduction bands overlap by at least 0.17 eV. Without it there is none, as they overlap by at least 0.19 eV. The two overlaps come from different k-points, so a change in them needn't all be the coupling's."]}, "run_times": {"relaxation_and_ground_state": ["The learned potential PET-MAD, first guess at the structure, which DFT may not use (12 atoms): 14 s on 4 vCPUs (Intel Xeon).", "r²SCAN single point, 9 runs (12 atoms): from 16 s (196 k-points, light settings) to 36 s (196 k-points, spin-polarised, light settings) on 4 vCPUs (Intel Xeon), summing to 4.0 min.", "r²SCAN single point, 2 runs (24 atoms, 98 k-points, spin-polarised, light settings): 8 to 11 s each on 16 vCPUs (AMD EPYC).", "r²SCAN relaxation (12 atoms, 108 k-points, 6 steps): 25 s on 4 vCPUs (Intel Xeon).", "r²SCAN relaxation (12 atoms, 196 k-points, 4 steps): 21 s on 16 vCPUs (Intel Xeon).", "r²SCAN single point with band energies, 3 runs (12 atoms, 256 k-points): from 6 s (bands at 56 k-points) to 20 s (bands at 398 k-points) on 16 vCPUs, summing to 44 s.", "r²SCAN single point with band energies (12 atoms, 256 k-points, bands at 26 k-points): 47 s on 4 vCPUs (Intel Xeon).", "r²SCAN single point with density of states (12 atoms, 108 k-points, 864-point k-mesh for the density of states): 5 s on 16 vCPUs (AMD EPYC).", "r²SCAN+SOC single point with density of states (12 atoms, 108 k-points, 864-point k-mesh for the density of states): 38 s on 16 vCPUs (AMD EPYC).", "r²SCAN+SOC single point with band energies (12 atoms, 108 k-points, bands at 11 k-points): 16 s on 16 vCPUs (Intel Xeon).", "Together these used 60 vCPU-minutes."]}}